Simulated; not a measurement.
{"step": "CH3CH2OH* → CH3CH2O* + H*", "covered_by": "N(CH3)2*, 5 in the cell, or 4.5 a nm²", "face": "Mo(110)", "about": "Part of a network of reactions for the thermal atomic layer deposition of Mo on itself. The slab was cut from the crystal at rev-vdW-DF2's lattice (a = 3.149 Å), and is 6.7 Å thick, with its lowest 50% of atoms held. In rev-vdW-DF2's tests of this slab with Cl, CO and an adatom, a finer k-mesh than the energies' moved an energy of adsorption by up to 0.03 eV (1.5%), a wider cell (where the site was the same) by 0.02 eV (0.8%), and more held layers by 0.02 eV (0.9%), where the percentages are of those energies' mean size. ", "method": "Plane-wave PAW DFT in our DFT code. rev-vdW-DF2 made the structures and vibrations, from starts that learned potentials proposed, and r²SCAN+rVV10, optB88-vdW and RPBE are single points on those structures. optB88-vdW is close kin to rev-vdW-DF2, so their agreement shows little. RPBE has no dispersion, so it binds large fragments too weakly, to the slab and to each other. A star marks what is adsorbed. Energies are electronic, with no zero-point energy unless they say so. PET-MAD ran with D3 dispersion. The slab is Mo64, with its lowest 32 atoms held, in a cell of 1.12 nm² by 25 Å, with a dipole correction. Its k-mesh is 2×2 shifted for structures and 3×3 for energies, which are extrapolated from a Gaussian smearing of 0.2 eV. Each energy had a search for lower electronic states. rev-vdW-DF2's also tested for a magnet, and the other methods have spin only where it found one. In a bond or a structure the slab's atoms are marked (s) and the layer's (l), and z is from the slab's highest atom under the layer alone. Atoms count as bonded within 1.22 times the sum of their covalent radii plus 0.1 Å, and hollows of different stacking aren't told apart. Wavenumbers are with the slab held still, so by the reduced mass the stretch of a bond to one of its atoms is too low, by up to about half where that atom is much the lighter. The layer is held still too, so the stretch of a heavy atom's bond to one of its light atoms can be several times too low. The layer's copies are spectators, and whatever the equation names is added to them. Every structure has that same count, which stay whole on the slab but are arranged anew, and its energy is taken against the layer alone, as its own search arranged it, which needn't be the lowest way. What is added can squeeze the spectators into the rest of a small cell, which can cost more than on a wide face at this coverage. Only a metal atom that is added, bare or in a complex, may bond to spectators, and not if one of its ligands is their like. Any other bond to one counts as another species, and so as another step. Whether such a layer would form, or last at a process's temperature, isn't tested here. Each reactant and product is at its lowest found, in a cell of its own with the whole layer.", "the_layer_alone_in_rev-vdW-DF2": {"copies_by_their_bonds": {"N to 2 Mo": 3, "H to 1 Mo; N to 2 Mo": 2}}, "search": "The learned potential PET-MAD began 18 scans and 40 guesses with the bonds half made, tried tops in 64 further arrangements of the spectators, and refined the lowest. DFT tried 3 of its lowest paths, and a lower one may exist. Moves between sites, of the spectators too, are taken to be faster than the step.", "known_errors": ["Against 15 barriers of small molecules on Ru, Rh, Ir and NiAl, derived from measurements (three are those of functionals that match molecular beams, one of them RPBE), the mean absolute error was 0.41 eV (46% of the mean size) in rev-vdW-DF2, 0.50 (55%) in r²SCAN+rVV10, 0.35 (39%) in optB88-vdW and 0.16 (18%) in RPBE. On average rev-vdW-DF2 put the 7 from the gas 0.56 eV (77%) too low, the 5 splittings on the surface 0.29 eV (31%) too low and the 3 recombinations 0.28 eV (22%) too high. In rev-vdW-DF2, 29 differences between them of over 0.2 eV (0.87 on average) were 58% off, and 86% had the right sign. So rev-vdW-DF2 missed our pass mark (0.2 eV and 25%, with differences under 50% off and 85% right in sign). RPBE met it. Trends between faces are barely tested. No measured case had a halogen, a precursor or a large ligand, or was on Mo or a silicide.", "That check is of clean faces. Among spectators only two values were checked, water's binding among O on Ru and CO's barrier to burning among O on Rh (with 0.44 of a layer, against the measured 0.5), and the mean absolute error was 0.18 eV (20% of the mean size) in rev-vdW-DF2, 0.33 (37%) in r²SCAN+rVV10, 0.18 (21%) in optB88-vdW and 0.27 (30%) in RPBE. These are too few for a pass.", "A lower arrangement may exist. A fragment that is no step's reactant has seldom had such a start.", "Of 161 random states and tops on covered faces, a search twice as long from another seed found one lower by over 0.1 eV for 29 (18%), by 1.12 eV at most, and only a higher one for 25. It found one for 1 of the 2 that had none.", "In 14 random cases with no spin in the narrower cells, VASP's r²SCAN+rVV10 gave the saddles' heights over their two ends within 0.008 eV of this program's on average (1.0% of their mean size), and 0.04 eV at worst."], "outcome": "The top is a saddle that was converged on DFT's forces, with a negative curvature along its mode. DFT relaxations from its two sides gave the structures before and after it. Those could stop at 0.05 eV/Å, so either may be a shelf and no true minimum.", "top_above_the_reactants_eV": {"covered": {"rev-vdW-DF2": 0.26, "r²SCAN+rVV10": 0.22, "optB88-vdW": 0.29, "RPBE": 0.65, "range": "0.43 eV, 121% of their mean size (0.07 eV without RPBE)"}, "clean": {"rev-vdW-DF2": 0.24, "r²SCAN+rVV10": 0.26, "optB88-vdW": 0.26, "RPBE": 0.29}}, "top_above_the_free_molecule_eV": {"covered": {"rev-vdW-DF2": -0.06, "r²SCAN+rVV10": -0.14, "optB88-vdW": -0.17, "RPBE": 1.17, "range": "1.34 eV, 348% of their mean size (0.11 eV without RPBE)", "signs": "differ, but only by RPBE's"}, "clean": {"rev-vdW-DF2": -0.69, "r²SCAN+rVV10": -0.82, "optB88-vdW": -0.7, "RPBE": 0.15}}, "top_above_the_products_eV": {"covered": {"rev-vdW-DF2": 1.86, "r²SCAN+rVV10": 2.06, "optB88-vdW": 1.89, "RPBE": 1.47, "range": "0.59 eV, 32% of their mean size (0.20 eV without RPBE)"}, "clean": {"rev-vdW-DF2": 1.84, "r²SCAN+rVV10": 1.98, "optB88-vdW": 1.89, "RPBE": 1.69}}, "reaction_energy_eV": {"covered": {"rev-vdW-DF2": -1.6, "r²SCAN+rVV10": -1.84, "optB88-vdW": -1.59, "RPBE": -0.82, "range": "1.02 eV, 70% of their mean size (0.25 eV without RPBE)", "signs": "agree"}, "clean": {"rev-vdW-DF2": -1.61, "r²SCAN+rVV10": -1.72, "optB88-vdW": -1.63, "RPBE": -1.41}}, "rise_of_the_top_from_the_clean_face_eV": {"rev-vdW-DF2": 0.63, "r²SCAN+rVV10": 0.68, "optB88-vdW": 0.53, "RPBE": 1.02, "range": "0.49 eV, 69% of their mean size (0.15 eV without RPBE)", "signs": "agree"}, "rates": {"about": "By transition-state theory, at kT/h over the highest in free energy of the top and the two sides, with no tunnelling, diffusion or count of equivalent paths. Where two fragments meet, a constant is per site, and is to be multiplied by both coverages. The adsorbate's atoms vibrate harmonically on a rigid slab, with imaginary modes and those under 50 cm⁻¹ raised to that, which understates the entropy of what is loosely bound. They leave out the layer's own vibrations and the entropy of its arrangements.", "°C": [200, 300, 400], "forward": {"rev-vdW-DF2_zero_point_change_to_the_top_eV": -0.17, "rev-vdW-DF2_prefactor_over_the_top_at_300_°C_per_s": "9.0e+11", "log10_rate_constant_per_s": {"rev-vdW-DF2": [10.9, 11.1, 11.3], "r²SCAN+rVV10": [11.3, 11.4, 11.6], "optB88-vdW": [10.6, 10.8, 11.0], "RPBE": [6.8, 7.7, 8.4], "range": [4.5, 3.7, 3.2], "range_without_RPBE": [0.7, 0.6, 0.6]}}, "backward": {"rev-vdW-DF2_zero_point_change_to_the_top_eV": -0.09, "rev-vdW-DF2_prefactor_over_the_top_at_300_°C_per_s": "1.1e+14", "log10_rate_constant_per_s": {"rev-vdW-DF2": [-4.9, -1.5, 0.9], "r²SCAN+rVV10": [-7.1, -3.3, -0.7], "optB88-vdW": [-5.2, -1.8, 0.7], "RPBE": [-0.8, 1.9, 3.8], "range": [6.3, 5.2, 4.5], "range_without_RPBE": [2.2, 1.8, 1.6]}}, "from_the_gas": {"about": "Of an ideal gas that is trapped at every collision, and then either leaves or takes this step, on 15 sites a nm². It assumes a free way to where the path begins, which may be a ready hole in the layer, so the real chance may be orders of magnitude lower.", "collisions_per_site_and_s_at_10_Pa": [12000.0, 11000.0, 10000.0], "log10_chance_per_collision_if_the_way_in_is_free": {"rev-vdW-DF2": [-2.0, -2.2, -2.3], "r²SCAN+rVV10": [-1.1, -1.5, -1.7], "optB88-vdW": [-0.8, -1.2, -1.5], "RPBE": [-15.0, -13.0, -11.5], "range": [14.2, 11.8, 10.0], "range_without_RPBE": [1.2, 1.0, 0.8]}}}, "in_rev-vdW-DF2": {"apart": {"CH3CH2OH*": "no bond to the slab", "CH3CH2O*": "O to 3 Mo", "H*": "H to 3 Mo"}, "along_the_path": {"before": {"eV_against_the_top_on_the_structures_mesh": -0.24, "parting_O8–H9_Å": 1.0, "bonded": "O to 1 Mo"}, "top": {"eV_against_the_top_on_the_structures_mesh": 0.0, "parting_O8–H9_Å": 1.27, "bonded": "O to 1 Mo; H to 1 Mo"}, "after": {"eV_against_the_top_on_the_structures_mesh": -1.49, "parting_O8–H9_Å": 2.7, "bonded": "O to 3 Mo; H to 3 Mo"}}, "at_the_top": {"bonds_to_the_slab_Å": {"O8–Mo(s)": [2.23], "H9–Mo(s)": [2.0]}, "own_bonds_Å": {"C1–H2": 1.1, "C1–H3": 1.1, "C1–H4": 1.1, "C1–C5": 1.52, "C5–H6": 1.11, "C5–H7": 1.1, "C5–O8": 1.43}, "bader_charge_e": -0.47, "bader_charges_e": {"C1": 0.02, "H2": -0.01, "H3": -0.01, "H4": -0.01, "C5": 0.49, "H6": -0.01, "H7": -0.0, "O8": -1.05, "H9": 0.1}, "work_function_eV": {"the_layer_alone": 3.07, "with_it": 3.02}, "wavenumbers_cm-1": "1276i 43 82 114 160 168 223 275 458 656 773 855 1010 1071 1125 1244 1299 1326 1349 1428 1430 1448 2907 2932 2938 2999 3007", "to_the_nearest_spectators_Å": ["H7–H(l) 2.02", "H6–H(l) 2.26", "H9–H(l) 2.41"], "structure_Å": "C1 0.00 0.00 4.23; H2 0.67 0.35 5.02; H3 0.18 -1.08 4.07; H4 -1.04 0.13 4.57; C5 0.25 0.77 2.94; H6 0.10 1.86 3.09; H7 1.30 0.65 2.61; O8 -0.61 0.34 1.89; H9 -0.20 -0.67 1.24; Mo(s) -0.02 0.66 -0.24; H(l) 2.95 1.70 3.11; H(l) -0.63 3.58 1.82; H(l) -2.14 -2.03 1.70"}}, "notes": ["CH3CH2OH* is bound differently on the clean face (O to 2 Mo), so the two faces' values are of unlike states.", "In RPBE the reactant lies above the free molecule at this structure, so barriers and rates from that state mean little there."], "doubts": ["The barrier to getting through the layer from the gas has no estimate here, and may be what limits this step."], "run_times": ["a search for a fragment's layers with the learned potential PET-MAD (136 atoms): 2,316 s on 16 vCPUs (AMD EPYC).", "anneals by molecular dynamics, and relaxations with a learned potential, and not DFT (109 atoms): 113 s on one shared H100.", "relaxations with a learned potential, and not DFT (109 atoms): 2 s on one shared H100.", "rev-vdW-DF2 relaxation of a slab in our DFT code, 5 runs (109 atoms): 74 to 183 s each on 16 vCPUs (AMD EPYC).", "rev-vdW-DF2 single point on a slab in our DFT code, with a search for lower electronic states, 3 runs (109 to 118 atoms): 50 to 417 s each on 16 vCPUs (AMD EPYC, Intel Xeon).", "a search for a fragment's poses with the learned potential PET-MAD (73 atoms): 307 s on 16 vCPUs (AMD EPYC).", "a search for a step's saddles with the learned potential PET-MAD, 2 runs (73 to 118 atoms): 911 to 3,368 s each on 16 vCPUs (AMD EPYC, Intel Xeon).", "a search for a fragment's poses among spectators with the learned potential PET-MAD (118 atoms): 540 s on 16 vCPUs (Intel Xeon).", "rev-vdW-DF2 search for a saddle and its ends in our DFT code, with the learned potential PET-MAD choosing the steps (118 atoms): 1,180 s on 16 vCPUs (AMD EPYC).", "r²SCAN+rVV10 single point on a slab in our DFT code, with a search for lower electronic states, 2 runs (109 to 118 atoms): 133 to 678 s each on 16 vCPUs (AMD EPYC, Intel Xeon).", "optB88-vdW single point on a slab in our DFT code, with a search for lower electronic states, 2 runs (109 to 118 atoms): 53 to 89 s each on 16 vCPUs (AMD EPYC, Intel Xeon).", "RPBE single point on a slab in our DFT code, with a search for lower electronic states, 2 runs (109 to 118 atoms): 45 to 61 s each on 16 vCPUs (AMD EPYC, Intel Xeon).", "rev-vdW-DF2 force constants of an adsorbate by finite differences in our DFT code, 2 runs (118 atoms): 361 to 635 s each on 16 vCPUs (AMD EPYC)."]}